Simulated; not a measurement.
{"formula": "Ag3Al4", "space_group": "R-3m", "property": "plasma frequency and Fermi velocity", "method": {"name": "r²SCAN", "program": "The DFT code and BoltzTraP2 26.3.1", "known_error": "In our tests on 28 metals, its plasma frequencies missed the measured ones by 13% in the median and were mostly too high, most of all in the magnets Fe and FeSn, at 1.7 and 2.6 times the measured."}, "notes": ["BoltzTraP2 interpolated the bands from 4296 irreducible k-points. The sums over the Fermi surface are at 300 K, without spin–orbit coupling. The plasma frequency is Drude's, unscreened. All electrons are taken to have one mean free path λ, which isn't calculated. Correlations that make electrons heavier are left out."], "values": {"plasma_frequency_eV": 7.16, "rms_fermi_velocity_1e5_m_per_s": 10.6, "resistivity_times_mean_free_path_1e-16_ohm_m2": 10.9, "lowest_plasma_frequency_eV": 5.77, "highest_plasma_frequency_eV": 7.76, "resistivity_times_mean_free_path_along_best_axis_1e-16_ohm_m2": 9.64, "resistivity_times_mean_free_path_along_worst_axis_1e-16_ohm_m2": 15.0}, "structure": {"cell": {"a": 2.934, "c": 46.369}, "sites": [["Ag", "3a", 0, 0, 0], ["Ag", "6c", 0, 0, 0.1411], ["Al", "6c", 0, 0, 0.2862], ["Al", "6c", 0, 0, 0.4282]], "relaxed_in": "r²SCAN", "starting_structure": "a calculated one from the Alexandria database"}, "ground_state": {"method": "r²SCAN", "program": "dft", "energy_above_hull_meV_per_atom": 14, "magnetic_order": "none"}, "notes_on_the_results": {"notes": ["The plasma frequency is 7.76 eV in the ab plane and 5.77 along c, with a root mean square of 7.16. On their own k-mesh, these sums have 0.29 states per eV and atom at the Fermi level.", "The resistivity times λ is 9.64 × 10⁻¹⁶ Ω m² in the ab plane and 15.0 along c, with a harmonic mean of 10.9."]}, "run_times": {"this_property": ["r²SCAN single point with band energies, 2 runs (7 atoms, 392 k-points): 10 s (bands at 65 k-points) and 14 s (bands at 196 k-points) on 4 vCPUs (AMD EPYC).", "r²SCAN single point with band energies, 9 runs (7 atoms, 392 k-points): from 7 s (bands at 320 k-points) to 17 s (bands at 1,500 k-points) on 16 vCPUs (AMD EPYC), summing to 1.7 min.", "BoltzTraP2, band interpolation and Boltzmann transport, 4 runs (7 atoms, 5 bands): from 9 s (196 irreducible k-points) to 19 s (1,500 irreducible k-points) on 4 vCPUs (AMD EPYC), summing to 57 s.", "BoltzTraP2, band interpolation and Boltzmann transport (7 atoms, 5 bands, 4,296 irreducible k-points): 1.7 min on 32 vCPUs (AMD EPYC).", "Together these used 86 vCPU-minutes."]}}